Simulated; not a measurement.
{"formula": "ZrRhAs", "space_group": "F-43m", "property": "lattice thermal conductivity", "of": {"temperature_K": 300}, "method": {"name": "the phonons' Boltzmann equation with three-phonon, four-phonon and isotope scattering, and wave-like tunnelling between branches, on forces from r²SCAN", "program": "The DFT code, phono3py 4.13 and FourPhonon 1.3, with our own scripts for the force constants", "known_error": "In our test of r²SCAN near 300 K on 44 crystals that are bonded in three dimensions, it lay typically 13% above single crystals' measured values and 50% above polycrystals', and one in ten was off by a factor of 2."}, "notes": ["The conductivity is a mean over directions, for the perfect lattice as it is at 0 K, whether or not that survives to this temperature.", "The force constants were fitted to the forces in 78 randomly displaced supercells, with Born charges found by perturbation theory with r²SCAN.", "The strongest bonds set the cubic forces' share, which says little of a loosely held atom.", "The carriers' medians are weighted by the heat that each mode carries, and that of the free path needn't be the product of the other two. These medians follow whichever modes still carry the heat, so more scattering can raise them.", "Branches are counted from the lowest at each wavevector.", "The phonons' mesh has 4,913 wavevectors, and a listed mode's share of the heat is that of all its equivalent wavevectors together. The modes nearest Γ also stand for the longer waves that the mesh misses, so their shares, and those of the lowest frequencies, depend on the mesh.", "The grains' walls are taken to scatter every phonon.", "The crystal is taken as perfectly ordered, and any mixing of its elements on one kind of site, as in a solid solution, would usually lower the conductivity, and greatly if their masses differ widely.", "Wavevectors q are in the reciprocal axes of the conventional cell.", "The remaining notes are on the crystal's structure and ground state.", "The gap in r²SCAN is typically 20 to 30% too narrow, by our tests."], "caution": "The crystal's structure or ground state is in some doubt; see the notes after the results.", "values": {"conductivity_W_per_m_K": 23, "isotopically_pure_conductivity_W_per_m_K": 23, "conductivity_in_100_nm_grains_W_per_m_K": 14, "frequency_below_which_heat_is_carried_in_100_nm_grains_cm-1": {"50%": 115, "90%": 177}, "percent_of_heat_by_the_lowest_three_branches_in_100_nm_grains": 82, "lattice_thermal_diffusivity_mm2_per_s": 11, "isochoric_heat_capacity_MJ_per_m3_K": 2.08, "heat_carriers": {"median_free_path_nm": 45, "median_speed_km_per_s": 2.7, "median_lifetime_ps": 16, "percent_of_heat_capacity_that_carries_half_the_heat": 4.7}, "frequency_below_which_heat_is_carried_cm-1": {"50%": 101, "90%": 169}, "percent_of_heat_by_frequency_cm-1": {"0 to 20": 5, "20 to 40": 10, "40 to 60": 11, "60 to 80": 9, "80 to 100": 13, "100 to 120": 16, "120 to 140": 12, "140 to 160": 9, "160 to 180": 9, "180 to 200": 3, "over 200": 3}, "percent_of_heat_by_branch": {"1": 24, "2": 26, "3": 37, "4": 5, "5": 3, "6": 3, "7 to 9": 2}, "modes_that_carry_the_most_heat": [{"branch": 3, "at": "q = (1/17, 1/17, 1/17)", "equivalent_wavevectors": 8, "frequency_cm-1": 32, "speed_km_per_s": 5.6, "lifetime_ps": 120, "percent_of_heat": 3.4}, {"branch": 3, "at": "q = (3/17, 1/17, 1/17)", "equivalent_wavevectors": 24, "frequency_cm-1": 58, "speed_km_per_s": 5.3, "lifetime_ps": 40, "percent_of_heat": 2.2}, {"branch": 3, "at": "q = (2/17, 0, 0)", "equivalent_wavevectors": 6, "frequency_cm-1": 34, "speed_km_per_s": 5.2, "lifetime_ps": 100, "percent_of_heat": 1.9}, {"branch": 3, "at": "q = (2/17, 2/17, 0)", "equivalent_wavevectors": 12, "frequency_cm-1": 51, "speed_km_per_s": 5.4, "lifetime_ps": 49, "percent_of_heat": 1.6}, {"branch": 1, "at": "q = (1/17, 1/17, 1/17)", "equivalent_wavevectors": 8, "frequency_cm-1": 15, "speed_km_per_s": 2.7, "lifetime_ps": 200, "percent_of_heat": 1.4}, {"branch": 2, "at": "q = (1/17, 1/17, 1/17)", "equivalent_wavevectors": 8, "frequency_cm-1": 15, "speed_km_per_s": 2.7, "lifetime_ps": 200, "percent_of_heat": 1.4}, {"branch": 3, "at": "q = (5/17, 3/17, 1/17)", "equivalent_wavevectors": 48, "frequency_cm-1": 101, "speed_km_per_s": 4.7, "lifetime_ps": 17, "percent_of_heat": 1.3}, {"branch": 3, "at": "q = (4/17, 2/17, 0)", "equivalent_wavevectors": 24, "frequency_cm-1": 77, "speed_km_per_s": 5.1, "lifetime_ps": 24, "percent_of_heat": 1.1}], "heat_capacity_weighted_anharmonic_linewidth_percent_of_frequency": 0.31, "cubic_forces_at_classical_thermal_displacements_percent_of_harmonic": 13, "four_phonon_percent_of_heat_carrying_phonons_scattering": 7, "tunnelling_percent_of_conductivity": 0}, "structure": {"cell": {"a": 6.072}, "sites": [["Zr", "4a", 0, 0, 0], ["Rh", "4c", 0.25, 0.25, 0.25], ["As", "4b", 0.5, 0.5, 0.5]], "relaxed_in": "r²SCAN", "starting_structure": "a calculated one, made by putting other elements into a structure from the Materials Project or the Crystallography Open Database and relaxing it with the learned potential PET-OMat"}, "ground_state": {"method": "r²SCAN", "program": "dft", "energy_above_hull_meV_per_atom": 9, "magnetic_order": "none"}, "notes_on_the_results": {"notes": ["The conductivity would be 9% higher without four-phonon scattering, and 2% lower in the relaxation-time approximation.", "Our own correction for the longest sound waves, which phono3py's mesh samples poorly, gives 5% of the conductivity.", "By the fitted force constants, the lowest optical mode at Γ is 192 cm⁻¹, with 72% of its kinetic energy on As and 20% on Rh; and the lowest mode of the waves that double the cell, at L, is 101 cm⁻¹, moving the atoms mostly across the wavevector, with 56% of its kinetic energy on Rh, 29% on Zr and 14% on As. A mode can be low because its atoms are heavy, so these shares needn't show which atom is held most loosely.", "A separate calculation of its harmonic spectrum, by frozen waves, found no imaginary mode at its own wavevectors.", "The remaining notes are on the crystal's structure and ground state.", "The crystal lies 9 meV per atom above another structure of this formula, one built by analogy with a form of ZrRhP, in space group Pnma."]}, "run_times": {"this_property": ["Drawing of randomly displaced supercells: 1 s on 4 vCPUs (AMD EPYC).", "r²SCAN single point, 76 runs: from 13 s (21 atoms, 16 k-points) to 33 s (24 atoms, 24 k-points) on 4 vCPUs (AMD EPYC), summing to 26 min.", "r²SCAN single point, 6 runs (30 atoms): from 11 s (3×3×3 k-mesh) to 16 s (36 k-points) on 16 vCPUs (AMD EPYC), summing to 80 s.", "r²SCAN DFPT permittivity and Born charges with their ground state (3 atoms, 7×7×7 k-mesh, further k-points of its own for the field's response): 7 s on 4 vCPUs (AMD EPYC 9R45).", "phono3py and FourPhonon, phonon Boltzmann transport with three-phonon scattering and randomly sampled four-phonon processes, after a fit of force constants to given forces (3 atoms, 4,913 three-phonon q-points): 79 s on 16 vCPUs (AMD EPYC).", "Together these used 2.5 vCPU-hours."]}}